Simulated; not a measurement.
{"formula": "La(H2PO2)3", "space_group": "P-1", "property": "effective masses", "method": {"name": "r²SCAN without spin–orbit coupling or phonons, as the bare bands' conductivity masses, averaged over each edge's carriers at 300 K", "program": "The DFT code and BoltzTraP2 26.3.1"}, "notes": ["A carrier's mass is the harmonic mean over directions.", "The distance to the next band is the least at one k-point, among the states within 0.1 eV of the edge.", "A density-of-states mass gives the effective density of states at 300 K, and can lie under the conductivity mass where a band isn't parabolic.", "Values are capped at 50 mₑ. A heavier mass is only rough, and the interpolation's noise can make it far too light.", "Coordinates of k are in the reciprocal axes of the conventional cell.", "The remaining notes are on the crystal's structure and ground state.", "The gap in r²SCAN is typically 20 to 30% too narrow, by our tests."], "caution": "Some of these results are doubtful; see the notes after them.", "structure": {"cell": {"a": 6.783, "b": 7.097, "c": 8.862, "alpha": 82.21, "beta": 74.59, "gamma": 71.83}, "sites": [["La", "2i", 0.2288, 0.4203, 0.1441], ["H", "2i", 0.1241, 0.8469, 0.6756], ["H", "2i", 0.1551, 0.9366, 0.8975], ["H", "2i", 0.2927, 0.8232, 0.3349], ["H", "2i", 0.2966, 0.4121, 0.5577], ["H", "2i", 0.3334, 0.0917, 0.5604], ["H", "2i", 0.399, 0.1401, 0.8107], ["P", "2i", 0.1784, 0.2785, 0.5628], ["P", "2i", 0.2204, 0.7756, 0.802], ["P", "2i", 0.3969, 0.8624, 0.1792], ["O", "2i", 0.0166, 0.2873, 0.7191], ["O", "2i", 0.0951, 0.3086, 0.4165], ["O", "2i", 0.1245, 0.612, 0.893], ["O", "2i", 0.2814, 0.0651, 0.1198], ["O", "2i", 0.4271, 0.6875, 0.0834], ["O", "2i", 0.4601, 0.7159, 0.7403]], "relaxed_in": "r²SCAN", "starting_structure": "a measured one from the Crystallography Open Database"}, "values": {"electron_mass_mₑ": "over 50", "electron_masses_by_direction_mₑ": {"at 12° from a": "over 50", "at 10° from c": "over 50", "at 11° from the normal to the ac plane": "over 50"}, "electron_density_of_states_mass_mₑ": 35, "effective_density_of_conduction_states_at_300_K_per_cm3": 5.3e+21, "conduction_bottom_at": "near k = (0.39, 0.56, −0.04)", "distance_to_the_next_conduction_band_eV": 0.0, "hole_mass_mₑ": 3.2, "hole_masses_by_direction_mₑ": {"at 21° from the normal to the ac plane": 2.1, "at 7° from [101]": 3.1, "at 12° from [11−1]": 8.1}, "hole_density_of_states_mass_mₑ": 3.2, "effective_density_of_valence_states_at_300_K_per_cm3": 1.4e+20, "valence_top_at": "Γ", "distance_to_the_next_valence_band_eV": 0.22}, "ground_state": {"method": "r²SCAN", "program": "dft", "energy_above_hull_meV_per_atom": 48, "magnetic_order": "none"}, "notes_on_the_results": {"notes": ["Electrons, whose edge lies at a point near k = (0.39, 0.56, −0.04): 64 mₑ at 12° from a, 210 at 10° from c and 300 at 11° from the normal to the ac plane, with a harmonic mean of 130. Their density-of-states mass, with all bands and valleys, is 35.5 mₑ. At the edge's own wavevector, the next band lies 0.02 eV higher. Among the states within 0.1 eV of the edge, that vertical distance falls to zero.", "HSE06 puts the conduction bottom at Γ, so the electrons' masses may differ from these."], "on_the_method": {"known_error": "We have no test on bands as narrow as its electrons' and holes', whose masses depend strongly on the functional, and whose real carriers often hop as small polarons."}}, "run_times": {"this_property": ["r²SCAN single point with band energies, 5 runs (32 atoms, 32 k-points): from 6 s (bands at 1 k-point) to 41 s (bands at 320 k-points) on 16 vCPUs (AMD EPYC), summing to 2.2 min.", "BoltzTraP2, band interpolation and Boltzmann transport (32 atoms, 18 bands, 336 irreducible k-points): 7 s on 4 vCPUs (AMD EPYC).", "Together these used 36 vCPU-minutes."]}}